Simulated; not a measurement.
{"formula": "ScInCl6", "space_group": "C2", "property": "band gap", "method": {"name": "HSE06, without phonons or spin–orbit coupling, but for the values that name the coupling", "program": "dft"}, "notes": ["Coordinates of k are in the reciprocal axes of the conventional cell."], "structure": {"cell": {"a": 6.39, "b": 11.047, "c": 6.274, "beta": 109.55}, "sites": [["Sc", "2a", 0, 0, 0], ["In", "2a", 0, 0.3327, 0], ["Cl", "4c", 0.2237, 0.1645, 0.2446], ["Cl", "4c", 0.2419, 0.9911, 0.76], ["Cl", "4c", 0.2475, 0.344, 0.7594]], "relaxed_in": "r²SCAN+rVV10", "starting_structure": "a calculated one from the Open Quantum Materials Database"}, "values": {"band_gap_eV": 4.83, "gap_type": "indirect, but nearly direct", "valence_top_at": "zone-boundary point k = (0, 1, 0)", "conduction_bottom_at": "Γ", "least_direct_gap_eV": 4.86, "least_direct_gap_at": "Γ", "band_gap_with_spin_orbit_eV": 4.83}, "ground_state": {"method": "r²SCAN+rVV10", "program": "dft", "energy_above_hull_meV_per_atom": 12, "band_gap_eV": 3.86, "magnetic_order": "none"}, "notes_on_the_results": {"notes": ["Spin–orbit coupling doesn't change the gap in r²SCAN on this structure, and so is taken not to change HSE06's."], "on_the_method": {"known_error": "In our tests on ten ionic halides to which it gave 4 to 6 eV, HSE06 was 1.1 to 2.6 eV narrower than the measured band gap."}}, "run_times": {"this_property": ["HSE06 single point with band energies (8 atoms, 3×3×3 k-mesh, bands at 8 k-points): 9 s on 16 vCPUs (Intel Xeon).", "r²SCAN single point, 2 runs (8 atoms): 9 s (40 k-points) and 22 s (192 k-points) on 4 vCPUs (Intel Xeon).", "r²SCAN single point with band energies, 2 runs (8 atoms, 40 k-points): 5 s (bands at 21 k-points) and 11 s (bands at 118 k-points) on 4 vCPUs (AMD EPYC).", "r²SCAN+SOC single point with band energies (8 atoms, 40 k-points, with a search for the band edges over many further k-points): 26 s on 16 vCPUs (Intel Xeon).", "Together these used 12 vCPU-minutes.", "Of these, the runs added for a study of the band edges with spin–orbit coupling (methods run: r²SCAN, r²SCAN+SOC) used 10 vCPU-minutes.", "A calculation may also rest on runs that weren't added for it."]}}